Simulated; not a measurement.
{"formula": "AgZnF3", "space_group": "R-3", "property": "band gap under pressure", "method": {"name": "r²SCAN, from cells of slightly less and more volume with the shape and atoms relaxed, at 0 K", "program": "dft", "known_error": "In our tests of r²SCAN on nine mostly stiff crystals without moments, the gap's dE/d ln V was on average 1.0 eV from the measured one and its dE/dP 7 meV per GPa, though a soft crystal's error per GPa can be many times that."}, "notes": ["The remaining notes are on the crystal's structure and ground state.", "r²SCAN puts Cu's and Ag's filled d levels too high, so such a compound's gap is typically 1 to 2 eV too narrow, and can close."], "structure": {"cell": {"a": 5.384, "c": 16.433}, "sites": [["Ag", "6c", 0, 0, 0.1438], ["Zn", "6c", 0, 0, 0.3402], ["F", "18f", 0.01, 0.3873, 0.9305]], "relaxed_in": "r²SCAN", "starting_structure": "a calculated one from the Alexandria database"}, "values": {"gap_slope_with_pressure_meV_per_GPa": -15.0, "gap_slope_with_log_volume_eV": 1.22, "least_direct_gap_slope_with_log_volume_eV": 1.22, "hydrostatic_bulk_modulus_GPa": 80.9}, "ground_state": {"method": "r²SCAN", "program": "dft", "energy_above_hull_meV_per_atom": 27, "band_gap_eV": 1.82, "magnetic_order": "none"}, "notes_on_the_results": {"notes": ["With 2% less and more volume (steps of 0.02 in ln V), and the shape and atoms relaxed, the pressure changes by +1.70 and −1.54 GPa, which is a bulk modulus of 80.9 GPa. Each 1% of volume changes a by 0.30% and c by 0.40%.", "The r²SCAN gap changes by −24 meV when squeezed and by +25 meV when stretched, so dE/d ln V is 1.22 eV and dE/dP is −15.0 meV per GPa.", "The gap stays direct, so the least direct gap has nearly the same slope.", "The remaining notes are on the crystal's structure and ground state.", "The crystal lies 27 meV per atom above another structure of this formula, one built by analogy in space group R-3c."]}, "run_times": {"this_property": ["r²SCAN relaxation in a fixed cell, 5 runs (10 atoms, 320 k-points): from 6 s to 10 s (both of those: 2 steps) on 16 vCPUs (AMD EPYC), summing to 43 s.", "r²SCAN single point with band energies, 3 runs (10 atoms, 81 k-points): from 8 s (bands at 50 k-points) to 8 s (bands at 52 k-points) on 4 vCPUs (AMD EPYC), summing to 24 s.", "Together these used 13 vCPU-minutes."]}}